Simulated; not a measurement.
{"formula": "LaAgO3", "space_group": "Pbcm", "property": "Seebeck coefficient against doping and temperature", "of": {"carriers": "electrons"}, "method": {"name": "Boltzmann equation at a constant relaxation time, on HSE06's bands with spin–orbit coupling, as our own script fitted them to its levels and r²SCAN's", "program": "The DFT code and BoltzTraP2 26.3.1", "known_error": "In our only tests with gaps over 1 eV in r²SCAN, on three oxides and TiCoSb, whose gaps reach 2.2 eV, it fell short of all 14 measured coefficients, typically by a third."}, "notes": ["BoltzTraP2 interpolated the bands from 188 k-points that symmetry leaves distinct, and misses further points near the edges by about 2 meV.", "Each mass is that of one parabolic band with as many electrons and the same conductivity or Seebeck coefficient.", "While one sign of carrier conducts, the coefficient depends on how the relaxation time changes with energy, and not on its length. The second set of values has scattering in proportion to the density of states, which in doped crystals missed measurements by more, nearly always falling short, and sometimes had the wrong sign.", "Doping only moves the Fermi level in the static crystal's bands, which is crude at 10²¹ per cm³. Phonon drag and polarons are left out, and whether the crystal can be so doped or so heated isn't calculated.", "The remaining notes are on the crystal's structure and ground state.", "In our tests on oxides and fluorides of Cu or Ag that is beyond divalent, the gap in r²SCAN was typically 45 to 65% narrower than HSE06's, which may itself be too wide."], "caution": "Some of these results are doubtful; see the notes after them.", "values": {"net_doping_per_cm3": [1e+18, 1e+19, 1e+20, 1e+21], "seebeck_coefficient_microvolt_per_K": {"300 K": [-688, -490, -294, -117], "600 K": [-774, -576, -378, -189], "900 K": [-824, -625, -427, -234]}, "seebeck_coefficient_with_scattering_by_density_of_states_microvolt_per_K": {"300 K": [-648, -449, -252, -68], "600 K": [-725, -527, -329, -143], "900 K": [-796, -598, -401, -217]}, "seebeck_coefficient_by_axis_microvolt_per_K": {"a": {"300 K": [-684, -486, -289, -114], "600 K": [-756, -558, -360, -165], "900 K": [-786, -587, -389, -190]}, "b": {"300 K": [-860, -662, -464, -248], "600 K": [-902, -703, -503, -292], "900 K": [-893, -694, -495, -289]}, "c": {"300 K": [-688, -490, -293, -114], "600 K": [-774, -576, -378, -190], "900 K": [-828, -630, -432, -240]}}, "conductivity_over_relaxation_time_1e18_per_ohm_m_s": {"300 K": [0.011, 0.11, 1.0, 9.6], "600 K": [0.0086, 0.086, 0.85, 7.8], "900 K": [0.0072, 0.072, 0.71, 6.8]}, "conductivity_over_relaxation_time_by_axis_1e18_per_ohm_m_s": {"a": {"300 K": [0.007, 0.07, 0.7, 6.2], "600 K": [0.0053, 0.053, 0.52, 4.7], "900 K": [0.0039, 0.039, 0.39, 3.5]}, "b": {"300 K": [0.00026, 0.0026, 0.028, 0.54], "600 K": [0.00076, 0.0076, 0.078, 0.94], "900 K": [0.001, 0.01, 0.1, 1.1]}, "c": {"300 K": [0.024, 0.24, 2.4, 22], "600 K": [0.02, 0.2, 1.9, 18], "900 K": [0.017, 0.17, 1.7, 16]}}, "fermi_level_above_the_conduction_band_bottom_eV": {"300 K": [-0.15, -0.09, -0.03, 0.06], "600 K": [-0.35, -0.23, -0.11, 0.02], "900 K": [-0.58, -0.4, -0.22, -0.03]}, "conductivity_mass_in_electron_masses": {"300 K": [2.7, 2.7, 2.7, 2.9], "600 K": [3.3, 3.3, 3.3, 3.6], "900 K": [3.9, 3.9, 3.9, 4.2]}, "seebeck_mass_in_electron_masses": {"300 K": [4.5, 4.5, 4.5, 4.4], "600 K": [4.4, 4.4, 4.4, 4.4], "900 K": [4.3, 4.3, 4.3, 4.3]}, "highest_power_factor_over_relaxation_time_1e10_W_per_m_K2_s": {"300 K": 14, "600 K": 28, "900 K": 37}, "doping_at_that_power_factor_per_cm3": {"300 K": 6e+20, "600 K": 1e+21, "900 K": 1e+21}, "seebeck_coefficient_at_that_power_factor_microvolt_per_K": {"300 K": -154, "600 K": -189, "900 K": -234}, "gap_of_these_bands_eV": 2.71}, "structure": {"cell": {"a": 4.018, "b": 13.094, "c": 5.7}, "sites": [["Ag", "4d", 0.0773, 0.1721, 0.25], ["La", "4d", 0.2623, 0.9182, 0.25], ["O", "4c", 0.8305, 0.25, 0], ["O", "8e", 0.255, 0.0796, 0.0068]], "relaxed_in": "r²SCAN", "starting_structure": "a calculated one from the Open Quantum Materials Database"}, "ground_state": {"method": "r²SCAN", "program": "dft", "energy_above_hull_meV_per_atom": 0, "magnetic_order": "none"}, "notes_on_the_results": {"notes": ["The bands are r²SCAN's, corrected by a fit to HSE06's own levels at 50 k-points. Near the edges the fit misses a point that is left out of it by about 11 meV, on average.", "The bands have a gap of 2.71 eV, against a gap of 1.54 eV in r²SCAN with spin–orbit coupling. HSE06 places f bands only roughly, so these results would be unreliable if the narrow f bands of La lay near a band edge, which this calculation doesn't tell.", "Within 0.3 eV of their bottom, the conduction bands have minima at a point near k = (0, 0.44, 0.35) (2 valleys) and at a point near k = (0, 0.39, 0.33) (2 valleys, 0.07 eV higher). Here k is in the reciprocal axes of the conventional cell. Near the valence band's top the fit misses one of HSE06's own levels by 48 meV. Valleys with a barrier of under 15 meV between them count as one.", "The values without an axis are for grains of all orientations side by side. It can conduct under 5% as well along b as it does at best, so the coefficient there is of little use.", "The highest power factor is sought among the dopings of 10¹⁷ to 10²¹ per cm³ that give the coefficient the carriers' own sign, and leave the Fermi level within 0.5 eV of the gap. At 600 and 900 K it is still rising at one of those limits.", "The remaining notes are on the crystal's structure and ground state.", "Learned potentials relaxed some other structures of this formula and put them higher, and DFT didn't calculate them, so one may still be lower."]}, "run_times": {"this_property": ["r²SCAN+SOC single point with band energies, 6 runs (20 atoms, 32 k-points): from 12 s (bands at 8 k-points) to 43 s (bands at 65 k-points) on 16 vCPUs (AMD EPYC), summing to 2.5 min.", "Gaussian-process model of a hybrid's correction to the bands, 4 runs: 2 to 3 s each on 4 vCPUs (AMD EPYC), summing to 9 s.", "HSE06+SOC single point with band energies, 6 runs (20 atoms, 18 k-points, light settings): from 96 s to 4.0 min (both of those: bands at 6 k-points) on 32 vCPUs (Intel Xeon), summing to 15 min.", "BoltzTraP2, band interpolation and Boltzmann transport (20 atoms, 22 bands, 188 irreducible k-points): 6 s on 4 vCPUs (AMD EPYC).", "BoltzTraP2, band interpolation and search for valleys (20 atoms, 22 bands, 188 irreducible k-points): 3 s on 4 vCPUs (AMD EPYC).", "Together these used 8.5 vCPU-hours."]}}